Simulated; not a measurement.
{"material": "amorphous SiO₂/largely crystalline HfO₂ with an oxide layer of 75% Sr and 25% Ca", "family": "dipole layers between amorphous silica and largely crystalline hafnia", "design": {"dopant": "Sr", "codopant": "Ca", "share": 25}, "added_cations_1e14_per_cm2": {"Ca": 1.81, "Sr": 5.44}, "method": "Learned potentials made this structure. NEP89 quenched the two films, and PET-MAD relaxed them, and then, with every mass set to 25 u, melted the middle of the stack at 5000 K, held it at 3200 K for 4.5 ps, cooled it to 1400 K in 9 ps and then to 100 K, and relaxed it. r²SCAN at 500 eV (PAW, Γ point, dipole correction) then relaxed it for up to 12 steps, towards 0.12 eV/Å. Atoms tagged 0 stayed where the potentials put them, and those tagged 2 moved as one body. The undoped stacks' and crystalline oxides' values were calculated beforehand in the DFT code, with the same PAW files. A threshold shift is the vacuum step of a blank, which is the same stack with a layer of HfO₂, less this stack's.", "check_against_measurements": "This method missed its check: for six elements, differences between mean shifts were 0.32 V off, where 0.25 was allowed and predicting no change gives 0.44. That supports a large change's direction, and not its size. The other quantities are unchecked. No measured shift was compared for Ca. Measured with Sr alone, in other stacks: the most negative of five caps of unknown dose (Kirsch et al., Applied Physics Letters, 2008), whose shifts were 0.25 to 0.6 V in size (Sivasubramani et al., VLSI Symposium 2007).", "limits": "There is no silicon channel, gate metal or fixed charge, and the layer was put at the interface by hand. The potentials have no explicit long-range electrostatics. PET-MAD's energies favour large dipoles more than r²SCAN's do, so it probably exaggerates differences between layers. The slab's free faces can set its gap. The melt's height is fixed by an assumed volume for each oxide, which the added thickness mostly repeats.", "note": "This is one small glass. Its step scatters from glass to glass by 0.6 to 1.2 V, depending on the layer, so only the mean of many is a prediction. A state's shares are as the DFT code divides it among the atoms, and another division would give other shares.", "zero_of_the_shifts": "The blank only adds HfO₂ to HfO₂, which should shift nothing, yet its vacuum step lies 0.26 ± 0.05 V from that of the stack with no layer, for an unknown cause. So the zero of these shifts is unsure by about that much, and those from the blank were mostly more negative than the measured ones.", "threshold_shift_of_all_cells_V": {"mean": -1.085, "standard_error": 0.088, "cells": 127, "mean_from_the_stack_with_no_layer": -0.816}, "r2SCAN": {"vacuum_step_hafnia_less_silica_eV": -0.029, "slab_gap_eV": 4.091, "highest_filled_state_shares": {"Si": 0.0, "O": 0.95, "Hf": 0.05, "Sr": 0.0, "Ca": 0.0}, "lowest_empty_state_shares": {"Si": 0.19, "O": 0.7, "Hf": 0.02, "Sr": 0.07, "Ca": 0.02}, "threshold_shift_V": -1.576, "largest_force_left_eV_per_angstrom": 0.453, "dopants": {"Ca": {"effective_coordination_number": 4.96, "oxygen_bond_angstrom": 2.386, "share_of_its_oxygens_on_Si": 0.64, "share_of_its_oxygens_on_Hf": 0.55}, "Sr": {"effective_coordination_number": 5.3, "oxygen_bond_angstrom": 2.505, "share_of_its_oxygens_on_Si": 0.52, "share_of_its_oxygens_on_Hf": 0.57}}, "Si_O_Si_bridges": 42, "oxygens_on_one_Si": 12, "O_O_bonds": 0}, "structure_from_the_learned_potentials": {"cell_angstrom": [10.5, 10.5, 29.0], "elements": "Si Si O O Si O O Si O Si Si Si O O O O Si Si O O O O Si O O O O O Si O Si O O O O O Si O Si O Si O O O O O O O O O Si O Si Si Si Si O Si O O O O O Si Si O O O O O O Si O Hf O Hf O O O O O O O O O Hf O Hf Hf O O O O O O Hf Hf O Hf Hf O O O O O O Hf Hf O Hf Hf Hf O O Hf O Hf O O Hf O Hf O O Hf Hf O Hf O O O O O O Hf O O O O Hf O Hf O O O Sr O Sr O Ca Sr Sr O O Sr Sr O O Ca O", "tags": "0110000100011010001011010101101001010110101110000001011100011110110101012221211111212112122112121111211222211121222122222222121122211122112211111111111111111111", "positions_angstrom": [[4.136, 7.156, 6.328], [7.604, 9.865, 12.552], [7.67, 3.184, 11.241], [8.192, 3.64, 8.646], [0.783, 10.255, 5.98], [3.46, 0.611, 9.012], [5.888, 6.121, 8.547], [4.744, 3.749, 12.78], [10.328, 5.417, 7.925], [1.398, 2.364, 6.473], [1.23, 7.497, 5.899], [10.314, 8.592, 16.5], [7.648, 6.776, 11.174], [1.045, 3.868, 6.049], [2.67, 2.745, 10.106], [9.166, 0.664, 8.845], [3.33, 0.616, 7.405], [4.938, 7.411, 8.943], [3.176, 4.302, 16.0], [4.761, 0.127, 6.865], [6.04, 2.902, 13.294], [2.428, 7.456, 12.232], [5.347, 4.935, 7.524], [3.207, 0.625, 11.682], [4.253, 4.158, 8.434], [0.306, 10.124, 16.145], [7.31, 9.97, 7.081], [1.318, 6.945, 9.876], [8.779, 7.894, 10.693], [4.71, 5.647, 6.209], [8.776, 3.632, 10.166], [0.608, 2.029, 7.854], [0.932, 1.259, 5.344], [1.087, 0.603, 10.087], [3.703, 7.352, 7.887], [4.862, 3.798, 11.142], [5.804, 9.42, 7.149], [3.449, 2.804, 13.221], [8.873, 5.976, 12.005], [8.168, 1.87, 6.699], [10.497, 1.466, 9.244], [9.794, 10.191, 6.576], [7.052, 0.834, 12.141], [6.428, 8.87, 12.972], [1.219, 1.289, 13.25], [0.265, 6.257, 5.456], [1.03, 7.616, 7.528], [5.348, 8.243, 6.081], [2.071, 10.156, 6.998], [5.714, 8.797, 8.653], [7.937, 3.423, 7.073], [10.062, 2.641, 10.252], [8.584, 0.428, 7.323], [2.633, 1.134, 10.271], [3.712, 3.986, 9.999], [2.62, 6.79, 10.811], [6.418, 3.913, 6.896], [10.377, 4.962, 6.362], [2.784, 7.264, 5.471], [4.173, 7.364, 10.378], [8.438, 9.394, 11.144], [8.842, 5.34, 13.426], [8.586, 2.415, 13.705], [0.256, 6.779, 8.693], [2.82, 1.238, 13.19], [9.857, 7.336, 11.854], [2.973, 2.084, 6.775], [9.412, 7.599, 9.227], [0.846, 8.879, 5.129], [2.84, 5.186, 10.631], [8.918, 4.305, 6.118], [7.424, 2.332, 12.617], [3.581, 0.294, 23.807], [10.201, 7.292, 22.344], [6.067, 2.042, 22.044], [8.677, 5.569, 19.747], [6.064, 5.542, 22.051], [4.8, 7.26, 20.146], [1.161, 7.655, 16.684], [4.782, 1.865, 17.839], [4.502, 5.753, 17.958], [4.858, 0.09, 20.133], [0.816, 9.04, 22.051], [7.023, 5.168, 18.75], [0.813, 5.543, 22.057], [0.777, 7.008, 18.613], [9.735, 5.814, 18.07], [2.288, 2.043, 23.436], [6.123, 0.4, 18.401], [8.829, 3.791, 23.812], [8.79, 2.047, 21.848], [7.598, 0.221, 19.901], [10.2, 0.334, 20.064], [3.543, 2.049, 21.852], [10.02, 8.84, 18.145], [10.2, 3.792, 22.341], [1.561, 3.869, 16.995], [1.807, 5.164, 18.595], [4.747, 5.632, 15.788], [8.778, 1.932, 19.695], [6.066, 9.041, 22.048], [2.196, 9.784, 18.534], [9.608, 3.766, 20.149], [3.541, 9.04, 21.855], [3.579, 3.792, 23.81], [8.787, 5.541, 21.855], [2.287, 5.541, 23.44], [3.628, 9.081, 19.704], [7.261, 8.963, 18.118], [8.594, 8.992, 19.693], [2.286, 9.04, 23.439], [0.63, 0.472, 18.15], [8.829, 0.295, 23.802], [8.828, 7.292, 23.814], [7.536, 9.04, 23.436], [10.028, 7.269, 20.226], [10.204, 0.292, 22.335], [6.388, 3.791, 23.861], [3.538, 5.541, 21.854], [7.538, 2.043, 23.432], [3.578, 7.291, 23.809], [4.954, 0.293, 22.337], [6.39, 0.294, 23.861], [1.138, 3.79, 23.867], [3.478, 5.654, 19.737], [7.536, 5.541, 23.439], [4.763, 8.901, 18.014], [5.617, 3.657, 18.306], [1.141, 0.293, 23.862], [1.138, 7.294, 23.871], [6.388, 7.292, 23.864], [6.47, 6.695, 16.505], [6.729, 0.536, 16.408], [9.439, 1.561, 17.825], [4.95, 3.792, 22.336], [8.79, 9.038, 21.853], [4.629, 4.022, 20.08], [2.305, 7.38, 19.835], [0.816, 2.044, 22.048], [4.95, 7.29, 22.338], [7.024, 2.392, 18.892], [6.136, 7.229, 18.428], [7.518, 7.312, 19.97], [0.128, 3.93, 15.709], [1.693, 2.026, 17.62], [3.096, 9.204, 16.182], [4.757, 5.143, 13.598], [0.211, 3.526, 13.338], [6.003, 4.052, 16.309], [4.669, 7.484, 12.881], [0.422, 9.392, 12.902], [4.966, 1.998, 15.476], [8.692, 10.003, 13.747], [9.45, 4.972, 10.816], [8.528, 5.375, 15.923], [6.898, 8.791, 15.434], [9.19, 7.901, 15.655], [4.335, 7.462, 15.094], [8.838, 1.125, 15.576], [3.48, 0.352, 14.35]]}, "structure_after_r2SCAN": {"cell_angstrom": [10.5, 10.5, 29.0], "elements": "Si Si O O Si O O Si O Si Si Si O O O O Si Si O O O O Si O O O O O Si O Si O O O O O Si O Si O Si O O O O O O O O O Si O Si Si Si Si O Si O O O O O Si Si O O O O O O Si O Hf O Hf O O O O O O O O O Hf O Hf Hf O O O O O O Hf Hf O Hf Hf O O O O O O Hf Hf O Hf Hf Hf O O Hf O Hf O O Hf O Hf O O Hf Hf O Hf O O O O O O Hf O O O O Hf O Hf O O O Sr O Sr O Ca Sr Sr O O Sr Sr O O Ca O", "tags": "0110000100011010001011010101101001010110101110000001011100011110110101012221211111212112122112121111211222211121222122222222121122211122112211111111111111111111", "positions_angstrom": [[4.136, 7.156, 6.328], [7.711, 9.878, 12.349], [7.753, 3.314, 11.221], [8.192, 3.64, 8.646], [0.783, 10.255, 5.98], [3.46, 0.611, 9.012], [5.888, 6.121, 8.547], [4.787, 3.611, 12.66], [10.328, 5.417, 7.925], [1.398, 2.364, 6.473], [1.23, 7.497, 5.899], [11.048, 8.362, 16.224], [7.676, 6.655, 11.142], [1.045, 3.868, 6.049], [2.605, 2.727, 10.086], [9.166, 0.664, 8.845], [3.33, 0.616, 7.405], [4.938, 7.411, 8.943], [3.222, 4.368, 15.824], [4.761, 0.127, 6.865], [6.103, 2.793, 13.138], [2.496, 7.358, 12.255], [5.347, 4.935, 7.524], [3.232, 0.566, 11.626], [4.253, 4.158, 8.434], [1.11, 9.886, 15.956], [7.31, 9.97, 7.081], [1.334, 6.933, 9.874], [8.712, 7.845, 10.594], [4.71, 5.647, 6.209], [8.853, 3.676, 10.122], [0.608, 2.029, 7.854], [0.932, 1.259, 5.344], [1.084, 0.566, 10.056], [3.703, 7.352, 7.887], [4.881, 3.653, 11.025], [5.804, 9.42, 7.149], [3.482, 2.716, 13.126], [8.993, 5.95, 11.917], [8.168, 1.87, 6.699], [10.504, 1.446, 9.239], [9.794, 10.191, 6.576], [7.225, 0.872, 11.947], [6.549, 8.947, 12.946], [1.309, 1.129, 13.291], [0.265, 6.257, 5.456], [1.03, 7.616, 7.528], [5.348, 8.243, 6.081], [2.071, 10.156, 6.998], [5.714, 8.797, 8.653], [7.937, 3.423, 7.073], [10.093, 2.632, 10.245], [8.584, 0.428, 7.323], [2.616, 1.111, 10.262], [3.696, 3.93, 9.968], [2.643, 6.745, 10.808], [6.418, 3.913, 6.896], [10.377, 4.962, 6.362], [2.784, 7.264, 5.471], [4.182, 7.345, 10.369], [8.197, 9.316, 10.842], [9.083, 5.278, 13.313], [8.669, 2.427, 13.628], [0.256, 6.779, 8.693], [2.908, 1.133, 13.167], [9.842, 7.389, 11.743], [2.973, 2.084, 6.775], [9.384, 7.56, 9.146], [0.846, 8.879, 5.129], [2.869, 5.15, 10.616], [8.918, 4.305, 6.118], [7.539, 2.343, 12.512], [4.223, -0.099, 23.465], [10.843, 6.898, 22.002], [6.709, 1.649, 21.701], [9.329, 5.144, 19.354], [6.707, 5.148, 21.709], [5.436, 6.889, 19.822], [1.831, 7.357, 16.412], [5.352, 1.442, 17.511], [5.059, 5.403, 17.688], [5.5, -0.273, 19.82], [1.458, 8.647, 21.709], [7.698, 4.731, 18.269], [1.455, 5.149, 21.715], [1.422, 6.646, 18.298], [10.482, 5.265, 17.643], [2.93, 1.65, 23.093], [6.739, 0.016, 18.093], [9.472, 3.398, 23.47], [9.432, 1.654, 21.506], [8.2, -0.187, 19.588], [10.806, -0.023, 19.753], [4.185, 1.656, 21.509], [10.616, 8.458, 17.82], [10.843, 3.399, 21.998], [1.676, 3.682, 16.813], [2.368, 4.805, 18.466], [4.993, 5.362, 15.555], [9.334, 1.532, 19.388], [6.708, 8.648, 21.706], [2.841, 9.564, 18.304], [10.209, 3.361, 19.792], [4.184, 8.647, 21.513], [4.221, 3.398, 23.468], [9.43, 5.148, 21.513], [2.929, 5.147, 23.098], [4.264, 8.732, 19.396], [7.88, 8.574, 17.779], [9.2, 8.596, 19.356], [2.929, 8.647, 23.097], [1.297, 0.266, 17.905], [9.472, -0.099, 23.46], [9.47, 6.898, 23.472], [8.178, 8.647, 23.094], [10.641, 6.836, 19.852], [10.846, -0.101, 21.993], [7.03, 3.397, 23.519], [4.18, 5.148, 21.512], [8.18, 1.65, 23.09], [4.22, 6.898, 23.466], [5.596, -0.101, 21.995], [7.033, -0.1, 23.519], [1.78, 3.397, 23.525], [4.069, 5.287, 19.45], [8.178, 5.147, 23.096], [5.385, 8.555, 17.708], [6.146, 3.25, 17.982], [1.783, -0.1, 23.52], [1.78, 6.901, 23.529], [7.03, 6.899, 23.522], [6.94, 6.359, 16.125], [7.379, 0.198, 16.124], [10.021, 1.176, 17.532], [5.592, 3.398, 21.994], [9.432, 8.645, 21.511], [5.252, 3.647, 19.752], [2.943, 7.069, 19.469], [1.458, 1.65, 21.706], [5.593, 6.896, 21.996], [7.594, 2.007, 18.547], [6.719, 6.851, 18.077], [8.157, 6.873, 19.564], [0.286, 3.343, 15.448], [2.222, 1.907, 17.455], [3.681, 9.038, 15.981], [4.861, 5.034, 13.386], [0.446, 3.412, 13.102], [6.24, 3.698, 15.956], [4.901, 7.392, 12.779], [0.688, 9.038, 13.09], [5.598, 1.49, 15.159], [8.955, 9.964, 13.376], [9.595, 5.015, 10.682], [8.685, 4.703, 15.699], [7.639, 8.47, 15.17], [10.043, 7.933, 15.081], [4.687, 7.219, 14.932], [9.518, 1.012, 15.264], [3.703, 0.238, 14.209]]}, "run_times": ["melt and quench of 2 cells with the learned potential PET-MAD, 64 runs (160 atoms): 2,532 to 5,174 s each on 4 vCPUs (AMD EPYC, Intel Xeon).", "r²SCAN relaxation, 127 runs (160 atoms): 103 to 1,049 s each on 16 vCPUs (AMD EPYC, Intel Xeon).", "HSE06 single point, 4 runs (160 atoms): 415 to 643 s each on 16 vCPUs (AMD EPYC)."]}